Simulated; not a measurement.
{"formula": "La5Fe3Ga2", "space_group": "I2_13", "property": "altermagnetism and spin splitting", "method": {"name": "r²SCAN", "program": "dft", "known_error": "Its classing of a given order agreed with a second analysis for all 137 antiferromagnets in our tests, so it is as sure as the calculated order and structure."}, "notes": ["The remaining notes are on the crystal's structure and ground state.", "r²SCAN puts the magnetic metals Cr, Fe and Co too low in energy beside many of their compounds, so one that has been made can seem unstable, most of all where that element is among its competing phases.", "r²SCAN can give a metal moments that are too large, or that the real one lacks, and can choose the wrong order."], "caution": "The crystal's structure or ground state is in some doubt; see the notes after the results.", "values": {"is_altermagnet": false, "largest_spin_moment_within_a_sphere_μB": 2.37}, "structure": {"cell": {"a": 9.911}, "sites": [["La", "8a", 0.1052, 0.1052, 0.1052], ["La", "12b", 0.4406, 0, 0.25], ["Fe", "12b", 0.8578, 0, 0.25], ["Ga", "8a", 0.2939, 0.2939, 0.2939]], "relaxed_in": "r²SCAN", "starting_structure": "a guess, made by putting other elements into a known structure and scaling its cell"}, "ground_state": {"method": "r²SCAN", "program": "dft", "energy_above_hull_meV_per_atom": 236, "magnetic_order": "antiferromagnetic"}, "notes_on_the_results": {"notes": ["In the calculated order, spins are opposed in 2/3 of the Fe–Fe pairs at 4.46 Å and in 1/3 at 4.82 Å. The real crystal's pattern can be another.", "It isn't an altermagnet, since a translation takes one spin's atoms to the other's, which makes the two spins' bands the same at every k-point. None of the orders that were searched is one.", "The remaining notes are on the crystal's structure and ground state.", "A non-collinear magnetic order, of which none was calculated, is likely to be lower.", "In its magnetic order, a distortion strains the crystal by up to 0.8% and shifts atoms by up to 0.04 Å, which is averaged out in the structure that is given."]}}